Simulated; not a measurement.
{"formula": "Sc2PtAu", "space_group": "Pmc2_1", "property": "relaxed structure and formation energy", "method": {"name": "r²SCAN", "program": "our DFT code", "known_error": "On alloys and other crystals with few anions or none in our tests, it missed measured formation enthalpies by 0.05 eV per atom and volumes by 1.5% on average. Its competing phases and elements may have used any of our builds. Put on one zero, their energies agreed within 0.13 meV per atom in nine of ten, but about one magnetic run in fifty ended in another state."}, "notes": ["A learned potential took the relaxation's first steps, and DFT finished it. No distortion of lower symmetry was looked for, except any that an order of spins or orbitals brings, so the crystal may be unstable against one.", "The values with spin–orbit coupling rest on a further run, with no atom moved. All the others leave it out. In our tests on six compounds, our DFT code and VASP differed by 0.01 eV per atom on average in the coupling's effect on the formation energy.", "The hull is built from a list of measured and predicted phases of these elements, in the same method. Most of those were relaxed by a learned potential and then loosely by DFT, which in a few left the potential's cell as it was.", "In our tests the cohesive energies of 22 transition metals missed by 0.4 eV per atom on average, and a compound carries its elements' errors in proportion.", "The states at the Fermi level are averaged over about 0.1 eV.", "A label such as Sc1 counts that element's sites, in the structure's order.", "The formation energy is relative to hcp Sc (ferromagnetic in r²SCAN, unlike the real metal; the moments lower that metal by about 40 meV per Sc atom), fcc Pt and fcc Au."], "structure": {"cell": {"a": 4.477, "b": 5.318, "c": 6.48}, "sites": [["Sc", "2a", 0, 0.1148, 0], ["Sc", "2b", 0.5, 0.4079, 0.3655], ["Pt", "2a", 0, 0.4068, 0.6402], ["Au", "2b", 0.5, 0.0844, 0.719]], "relaxed_in": "r²SCAN", "before_relaxation": {"source": "a guess, made by putting other elements into another crystal's structure, and relaxing or resizing it with learned potentials", "space_group": "Pmc2_1", "cell": {"a": 4.487, "b": 5.354, "c": 6.389}, "sites": [["Sc", "2a", 0, 0.1124, 0], ["Sc", "2b", 0.5, 0.41, 0.3659], ["Pt", "2a", 0, 0.4086, 0.6397], ["Au", "2b", 0.5, 0.084, 0.7184]]}}, "values": {"formation_energy_eV_per_atom": -1.082, "energy_above_hull_meV_per_atom": 8, "cohesive_energy_eV_per_atom": 5.37, "band_gap_eV": 0.0, "states_at_fermi_level_per_eV_per_atom": 0.64, "unenhanced_sommerfeld_coefficient_mJ_per_K2_per_mol_of_atoms": 1.51, "density_g_per_cm3": 10.37, "volume_Å3_per_atom": 19.29, "magnetic_order": "none", "formation_energy_with_spin_orbit_eV_per_atom": -1.095, "band_gap_with_spin_orbit_eV": 0.0, "states_at_fermi_level_with_spin_orbit_per_eV_per_atom": 0.66, "dimensions_of_bonding": 3, "is_polar": true, "nearest_neighbours_Å": {"Sc–Pt": 2.7, "Sc–Au": 2.78}, "neighbours": {"Sc1": "3 Pt (1 at 2.70, 1 at 2.80 and 1 at 2.92 Å), 4 Au (2 at 2.85 and 2 at 2.89 Å) and 8 Sc at 3.46 to 3.67 Å", "Sc2": "3 Au (1 at 2.78 and 2 at 2.86 Å), 4 Pt (2 at 2.85 and 2 at 2.86 Å) and 8 Sc at 3.39 to 3.67 Å", "Pt": "7 Sc at 2.70 to 2.92 Å and 2 Au at 2.87 Å", "Au": "7 Sc at 2.78 to 2.89 Å, 2 Pt at 2.87 Å and 2 Au at 3.36 Å"}, "shortest_distances_of_other_pairs_Å": {"Pt–Pt": 3.39}, "lowest_mixture_of_other_formulas": [{"formula": "ScPt", "space_group": "Cmcm", "share_of_atoms": 0.5, "formation_energy_eV_per_atom": -1.32, "structure_is_from": "OQMD"}, {"formula": "ScAu", "space_group": "Cmcm", "share_of_atoms": 0.5, "formation_energy_eV_per_atom": -0.86, "structure_is_by_analogy": true}], "energy_above_that_mixture_meV_per_atom": 8}, "notes_on_the_results": {"notes": ["The ScPt in the mixture lies 15 meV per atom below a measured form, which is in space group Pm-3m (COD 1523662).", "The ScAu in the mixture lies 5 meV per atom below a measured form, which is in space group Pm-3m (COD 1510291).", "Another structure of this formula, one from Alexandria in space group P4/mmm, lies 2 meV per atom above the crystal, which counts as a tie, and its volume is about 4% smaller.", "The relaxed crystal is itself among the listed phases, one built by analogy with a form of Er₂PtAu.", "No lower state came from starting with parallel or opposed spins."]}, "run_times": {"relaxation_and_ground_state": ["The learned potential PET-MAD, first guess at the structure, which DFT may not use (8 atoms): 15 s on 4 vCPUs (AMD EPYC).", "Our DFT code, r²SCAN single point, 10 runs (8 atoms): from 11 s (200 k-points, light settings) to 28 s (200 k-points, spin-polarised, light settings) on 4 vCPUs (AMD EPYC), summing to 3.4 min.", "Our DFT code, r²SCAN single point, 2 runs (16 atoms, 120 k-points, spin-polarised, light settings): 19 to 25 s each on 16 vCPUs (AMD EPYC).", "Our DFT code, r²SCAN relaxation, 2 runs (8 atoms, 6 steps): 12 s (240 k-points) and 16 s (560 k-points) on 16 vCPUs (AMD EPYC).", "Our DFT code, r²SCAN single point with band energies (8 atoms, 300 k-points, bands at 270 k-points): 15 s on 16 vCPUs (AMD EPYC).", "Our DFT code, r²SCAN single point with density of states (8 atoms, 180 k-points, 1,440-point k-mesh for the density of states): 12 s on 16 vCPUs (AMD EPYC).", "Our DFT code, r²SCAN+SOC single point with density of states (8 atoms, 180 k-points, 1,440-point k-mesh for the density of states): 45 s on 16 vCPUs (AMD EPYC).", "Together these used 53 vCPU-minutes."]}}